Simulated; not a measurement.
{"formula": "Rh2MnSn", "space_group": "I4/mmm", "property": "relaxed structure and ground state", "method": {"name": "BLYP", "program": "dft", "in_general": "The crystal is relaxed with density functional theory in a plane-wave PAW code, using BLYP, a GGA functional, with spin. DFT starts from a learned potential's guess (PET-MAD or PET-OMat) where that lies near the starting structure, and from the starting structure too where the guess goes far. A few collinear magnetic orders are tried wherever a moment survives, and the relaxation keeps the starting symmetry unless such an order lowers it. All this is at 0 K, for perfectly ordered crystals, without zero-point energy, spin–orbit coupling, a Hubbard U or long-range dispersion forces."}, "structure": {"cell": {"a": 4.313, "c": 7.017}, "sites": [["Rh", "4d", 0, 0.5, 0.25], ["Mn", "2a", 0, 0, 0], ["Sn", "2b", 0, 0, 0.5]], "relaxed_in": "BLYP", "starting_structure": "a measured one from the Crystallography Open Database", "before_relaxation": {"space_group": "Fm-3m", "cell": {"a": 6.242}, "sites": [["Rh", "8c", 0.25, 0.25, 0.25], ["Mn", "4a", 0, 0, 0], ["Sn", "4b", 0.5, 0.5, 0.5]]}}, "values": {"volume_Å3_per_atom": 16.31, "density_g_per_cm3": 9.66, "formation_energy_eV_per_atom": -0.301, "band_gap_eV": 0.0, "magnetic_order": "antiferromagnetic", "net_spin_moment_μB_per_formula_unit": 0.0, "largest_atomic_spin_moment_μB": 3.79}, "measured": ["Measured at an unlisted temperature, in space group Fm-3m: a = 6.242 Å (Suits, Solid State Communications 18, 423, 1976; COD 1539535). The relaxed volume is 7.3% larger. The relaxed crystal is less symmetric than the measured one: its cell's shape differs by strains of up to 9.3%."], "notes_on_the_results": {"notes": ["Relaxed Rh₂MnSn: space group I4/mmm, 4 atoms in the primitive cell, 16.31 Å³ per atom, 9.66 g/cm³", "The crystal began in space group Fm-3m with 4 atoms in the primitive cell, and lost some of that symmetry.", "Neighbours: Rh has 4 Mn at 2.78 Å, 4 Sn at 2.78 Å and 4 Rh at 3.05 Å [cuboctahedron]. Mn has 8 Rh at 2.78 Å and 4 Sn at 3.05 Å [cuboctahedron]. Sn has 8 Rh at 2.78 Å and 4 Mn at 3.05 Å [cuboctahedron].", "Formation energy: −0.301 eV per atom, from fcc Rh (space group Fm-3m), α-Mn (space group I-43m, taken as ferrimagnetic, unlike the real metal) and grey Sn (space group Fd-3m).", "Magnetism: antiferromagnetic, with no net moment. Spins are parallel out to 4.31 Å, and opposed in all of the Mn–Mn pairs at 4.65 Å and in none at 6.10 Å. The spins form alternating (001) layers, 3.5 Å apart. In the usual cubic axes of the undistorted crystal, they are (100) layers. The moments within atomic spheres, whose radii are about 0.4 of each atom's shortest bond and so grow with it, are Mn ±3.79 μB.", "This is the lowest state found from six collinear starts. On the structure to which parallel spins first relaxed, rougher runs with fewer k-points give the states these energies in meV per Mn, by the share of Mn–Mn pairs that are opposed: parallel, 0; 1/4 at 4.53 Å and half at 6.40 Å, +39; 2/3 at 4.53 Å and 1/3 at 6.40 Å, +52; this order (2/3 at 4.53 Å and none at 6.40 Å), +55. With each relaxed and with the full k-points, this state lies 24 meV per Mn below parallel spins. The list leaves out further states, from +59 up.", "This order ends lower than in the list, after a relaxation that strains the crystal by up to 9.2%.", "Parallel spins gain 17.8 meV per Mn by a distortion that changes the crystal's symmetry, to which an opposed order led, and the comparison allows for that.", "Band gap (BLYP): none, so it is a metal. Its electrons could fill whole bands, but these overlap the next by at least 1.15 eV. The density of states at the Fermi level, averaged over about 0.1 eV, is 0.22 per eV per atom."]}, "run_times": {"this_calculation": ["BLYP single point, 9 runs (spin-polarised): from 5 s (4 atoms, 5×5×5 k-mesh) to 21 s (8 atoms, 640 k-points) on 4 vCPUs (Intel Xeon), summing to 1.7 min.", "BLYP relaxation, 5 runs (spin-polarised): from 9 s (4 atoms, 9×9×9 k-mesh, 5 steps) to 31 s (8 atoms, 256 k-points, 8 steps) on 4 vCPUs (Intel Xeon), summing to 94 s.", "BLYP relaxation (8 atoms, 640 k-points, spin-polarised, 4 steps): 7 s on 16 vCPUs (AMD EPYC).", "BLYP single point (4 atoms, 8×8×8 k-mesh, spin-polarised, light settings): 4 s on 4 vCPUs (Intel Xeon).", "BLYP single point with band energies (8 atoms, 640 k-points, bands at 160 k-points, spin-polarised): 12 s on 16 vCPUs (AMD EPYC).", "Together these used 18 vCPU-minutes."]}}